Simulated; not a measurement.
{"material": "amorphous Ta₇₄Bi₁₄Ti₁₂ oxide", "family": "optical oxide films and glasses", "design": {"base": "Ta", "second": "Bi", "second_percent": 14, "third": "Ti", "third_percent": 12, "fourth": null, "fourth_percent": 0}, "nominal_atomic_percent": {"Bi": 4.24, "O": 69.7, "Ta": 22.42, "Ti": 3.64}, "method": "One cell of this glass, which learned potentials quenched from the melt and DFT then relaxed. One cell's values scatter about the glass's. Springs kept the hot anions from pairing. So fast a quench leaves more disorder than a real glass has, and the composition may really crystallise or unmix. VASP then calculated the cells in r²SCAN+rVV10 at one k-point, without spin. A cell counts as relaxed if no force is over 0.15 eV/Å. A learned potential proposes how the ions follow a strain or a field, and directions in which it slides are pinned. That can leave one cell's modulus a fifth too high. The moduli are Voigt's averages, an upper bound. Neighbours are counted within 1.32 times the cation's usual distance to its three nearest anions, and their means are over the cations. The mean bond length averages each kind of bond's median. The formation energy is from the elements' crystals and molecules, whose runs had their own cutoff and k-meshes, with no correction. The electrons' responses are plain r²SCAN's. The spectrum is of independent electrons on a finer mesh, with the empty bands raised by HSE06's shift. Tauc's line is fitted where α is 30,000 to 200,000 per cm, and no gap is given where it ends well below the cells' lowest transitions. The index is at 633 nm, from ε∞ in a finite field, with that spectrum's dispersion.", "check_against_measurements": {"summary": "Against measurements on dense films and bulk glasses of oxides and oxynitrides, this method's mean error, and its root-mean-square error in a change, were: density 1% low and 5% (45 cases); Young's modulus 18% low and 21% (29 cases); index 1% high and 3% (34 cases); dielectric constant κ 3% low and 37% (76 cases); Tauc gap 13% low and 23% (31 cases, and 1 with no value). Over amorphous materials of all sorts, they were 1% high and 2% for 50 bond lengths, and 1% high and 13% for 53 coordination numbers. No formation energy or thermal conductivity was compared.", "properties": {"density": {"bar": "met", "least_change_taken_as_resolved": "12%"}, "Young's modulus": {"bar": "missed, with an error in a change of 21% (23% among films), against a bar of 11% and 64% for predicting no change", "least_change_taken_as_resolved": "26%"}, "refractive index": {"bar": "missed, with an error in a change of 4.1% among films, against a bar of 3.5% and 19% for predicting no change", "least_change_taken_as_resolved": "7%"}, "dielectric constant κ": {"bar": "missed, with an error in a change of 37% (45% among films), against a bar of 15% and 90% for predicting no change", "least_change_taken_as_resolved": "57%"}, "Tauc gap": {"bar": "missed, with an error in a change of 23%, against a bar of 9% and 39% for predicting no change", "least_change_taken_as_resolved": "26%"}, "mean bond length": {"bar": "missed, with an error in a change of 2.7% among films, against a bar of 2% and 22% for predicting no change", "least_change_taken_as_resolved": "4%"}, "mean coordination number": {"bar": "missed, with an error in a change of 13% (15% among films), against a bar of 10% and 69% for predicting no change", "least_change_taken_as_resolved": "17%"}}}, "atoms_in_the_cell": {"Bi": 4, "O": 69, "Ta": 22, "Ti": 4}, "density_g_per_cm3": 7.303, "youngs_modulus_gpa": 91.355, "mean_coordination": 5.7, "mean_bond_length_angstrom": 2.012, "formation_energy_ev_per_atom": -2.904, "bulk_modulus_gpa": 73.962, "shear_modulus_gpa": 35.296, "failures": [], "structure_from_the_learned_potential": {"cubic_cell_side_angstrom": 11.226, "positions_angstrom": {"Bi": [[4.427, 4.192, 4.831], [8.568, 10.182, 10.158], [8.631, 9.535, 2.628], [2.521, 1.086, 5.963]], "O": [[8.406, 1.87, 3.954], [10.989, 9.248, 10.012], [1.998, 2.129, 0.138], [8.454, 4.7, 3.272], [7.458, 0.477, 8.328], [8.848, 10.625, 6.245], [6.722, 3.445, 4.895], [8.285, 5.803, 9.225], [4.68, 1.715, 0.1], [3.266, 3.065, 2.048], [9.957, 0.713, 8.738], [7.419, 0.463, 0.076], [1.586, 1.1, 8.204], [3.975, 7.416, 1.168], [9.793, 10.092, 0.952], [8.115, 4.795, 0.417], [6.262, 6.451, 4.502], [3.645, 2.56, 9.012], [0.849, 0.154, 1.668], [8.091, 8.135, 10.781], [0.39, 11.16, 6.402], [4.098, 5.477, 8.964], [3.534, 6.979, 4.119], [1.719, 9.356, 8.318], [8.887, 2.711, 6.657], [6.098, 2.472, 2.079], [8.895, 5.563, 5.785], [6.538, 0.519, 5.62], [1.013, 0.042, 10.291], [7.354, 9.033, 8.451], [2.953, 10.241, 5.908], [5.156, 10.277, 7.34], [2.401, 9.452, 0.419], [5.57, 4.029, 10.616], [1.261, 5.371, 2.091], [1.975, 7.075, 9.793], [3.17, 4.908, 0.144], [6.674, 6.701, 7.436], [9.338, 3.313, 9.56], [9.374, 7.41, 2.806], [2.641, 9.34, 3.295], [3.589, 10.949, 9.31], [6.841, 7.038, 1.958], [10.119, 5.93, 1.018], [6.478, 0.133, 2.847], [5.763, 6.706, 10.479], [10.196, 10.048, 3.874], [9.344, 7.977, 5.67], [10.609, 3.551, 4.662], [4.539, 2.039, 4.477], [0.232, 4.298, 10.768], [5.168, 8.799, 2.985], [4.239, 8.273, 9.361], [6.938, 8.852, 5.709], [10.547, 6.588, 9.753], [0.754, 8.357, 5.303], [3.688, 0.227, 2.037], [10.603, 9.173, 7.679], [5.271, 10.041, 0.603], [4.65, 3.894, 6.863], [0.782, 2.956, 2.284], [0.507, 8.274, 1.602], [0.101, 6.044, 4.13], [6.773, 3.046, 8.469], [2.182, 3.901, 4.809], [5.096, 5.075, 2.215], [1.732, 1.087, 4.037], [3.464, 7.956, 6.673], [0.242, 6.591, 7.252]], "Ta": [[10.421, 9.823, 5.735], [1.608, 3.933, 0.704], [2.156, 1.366, 2.284], [0.538, 9.932, 0.513], [6.388, 1.591, 4.116], [6.99, 10.39, 6.944], [7.145, 7.282, 9.405], [3.779, 6.646, 10.399], [8.706, 3.465, 4.833], [3.641, 9.368, 8.011], [3.796, 9.436, 1.708], [0.441, 7.708, 8.821], [0.276, 10.89, 8.494], [8.417, 2.155, 8.339], [4.894, 3.546, 1.051], [2.607, 8.524, 5.017], [8.314, 5.933, 1.94], [5.852, 0.567, 1.027], [7.438, 7.045, 5.821], [9.589, 5.0, 10.418], [4.967, 3.775, 8.698], [5.063, 6.929, 2.903]], "Ti": [[2.663, 1.138, 9.76], [10.525, 6.576, 5.709], [11.194, 6.771, 2.278], [0.828, 4.209, 3.766]]}}, "structure_relaxed_by_dft": {"cubic_cell_side_angstrom": 11.159, "positions_angstrom": {"Bi": [[4.369, 4.166, 4.678], [8.517, 10.147, 10.036], [8.47, 9.447, 2.595], [2.636, 1.087, 6.0]], "O": [[8.353, 1.843, 3.836], [10.973, 9.257, 9.94], [2.011, 2.181, 0.105], [8.372, 4.67, 3.234], [7.415, 0.514, 8.264], [8.816, 10.546, 6.264], [6.652, 3.387, 4.844], [8.175, 6.013, 9.247], [4.51, 1.619, 0.066], [3.253, 3.092, 2.087], [9.983, 0.791, 8.66], [7.308, 0.468, 11.132], [1.781, 0.995, 8.178], [3.92, 7.364, 1.226], [9.679, 10.075, 0.93], [7.995, 4.765, 0.397], [6.191, 6.362, 4.501], [3.852, 2.293, 8.789], [0.833, 0.224, 1.7], [7.742, 8.259, 10.771], [0.427, 11.11, 6.374], [4.055, 5.356, 8.909], [3.484, 6.862, 4.108], [1.793, 9.323, 8.255], [8.921, 2.62, 6.533], [6.009, 2.39, 2.013], [8.785, 5.482, 5.789], [6.491, 0.502, 5.525], [1.086, 0.085, 10.264], [7.293, 9.01, 8.337], [3.001, 10.148, 5.855], [5.091, 10.3, 7.324], [2.335, 9.37, 0.446], [5.528, 3.835, 10.458], [1.195, 5.383, 2.061], [2.109, 7.152, 9.676], [3.199, 4.863, 0.181], [6.531, 6.638, 7.42], [9.253, 3.413, 9.418], [9.264, 7.346, 2.858], [2.515, 9.238, 3.29], [3.651, 10.687, 9.464], [6.804, 7.185, 2.024], [9.948, 5.988, 0.992], [6.485, 0.065, 2.763], [5.728, 6.448, 10.636], [10.081, 9.965, 3.859], [9.278, 7.899, 5.699], [10.535, 3.587, 4.613], [4.478, 1.972, 4.381], [0.174, 4.334, 10.721], [5.051, 8.764, 3.096], [4.682, 8.079, 9.208], [6.864, 8.799, 5.641], [10.536, 6.623, 9.726], [0.766, 8.331, 5.338], [3.66, 0.202, 2.084], [10.586, 9.112, 7.644], [5.21, 9.898, 0.627], [4.518, 3.882, 6.717], [0.759, 2.956, 2.267], [0.413, 8.287, 1.621], [0.096, 6.062, 4.133], [6.806, 3.11, 8.224], [2.153, 3.909, 4.789], [5.254, 5.049, 2.109], [1.705, 1.115, 4.091], [3.484, 7.845, 6.687], [0.258, 6.514, 7.229]], "Ta": [[10.404, 9.764, 5.694], [1.544, 3.927, 0.699], [2.158, 1.396, 2.357], [0.493, 9.946, 0.536], [6.339, 1.558, 4.012], [6.964, 10.341, 6.865], [6.833, 7.348, 9.388], [3.815, 6.514, 10.352], [8.635, 3.422, 4.76], [3.733, 9.235, 8.025], [3.698, 9.365, 1.755], [0.488, 7.703, 8.734], [0.363, 10.845, 8.457], [8.45, 2.145, 8.232], [4.843, 3.531, 0.992], [2.612, 8.437, 5.029], [8.167, 5.912, 1.919], [5.77, 0.5, 0.971], [7.348, 6.98, 5.827], [9.463, 5.072, 10.333], [4.995, 3.689, 8.514], [5.026, 6.901, 2.886]], "Ti": [[2.86, 1.054, 9.822], [10.405, 6.472, 5.721], [11.058, 6.782, 2.294], [0.814, 4.236, 3.737]]}}, "run_times": ["melt and quench on the learned potential PET-MAD-S 1.6 (with VASP's single points, to correct its pressure), 6 runs (96 to 102 atoms): 7,610 to 13,563 s each on 4 vCPUs (AMD EPYC).", "r²SCAN+rVV10 relaxation in VASP, 6 runs (96 to 102 atoms): 1,304 to 4,322 s each on 16 vCPUs (AMD EPYC).", "r²SCAN response to a field in VASP, 4 runs (99 to 102 atoms): 1,318 to 4,580 s each on 16 vCPUs (AMD EPYC, Intel Xeon).", "r²SCAN response to a field in VASP (again, by damped steps, as the Born charges had missed their sum rule), 3 runs (99 atoms): 2,343 to 7,143 s each on 16 vCPUs (AMD EPYC, Intel Xeon).", "r²SCAN+rVV10 force constants in VASP, 4 runs (99 to 102 atoms): 626 to 1,201 s each on 16 vCPUs (AMD EPYC).", "r²SCAN+rVV10 elastic constants in VASP, 6 runs (96 to 102 atoms): 932 to 1,418 s each on 16 vCPUs (AMD EPYC, Intel Xeon).", "HSE06 levels in VASP, 4 runs (99 to 102 atoms): 244 to 375 s each on 16 vCPUs (AMD EPYC).", "r²SCAN optical spectrum in VASP, 4 runs (99 to 102 atoms): 758 to 1,109 s each on 16 vCPUs (AMD EPYC)."]}